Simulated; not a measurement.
{"formula": "Na3Nd2AcTe6", "space_group": "C2/m", "property": "band gap", "method": {"name": "HSE06, without phonons or spin–orbit coupling, but for the values that name the coupling", "program": "our DFT code", "known_error": "In our tests on six semiconductors with 4f electrons in the core, HSE06's gap was narrower than the measured one, mostly an edge of absorption, by 0.35 eV on average and by up to 0.6."}, "notes": ["Real 4f levels can lie within the gap, and absorb light below it.", "Coordinates of k are in the reciprocal axes of the conventional cell.", "The remaining notes are on the crystal's structure and ground state.", "Nd is calculated as trivalent, with its 4f electrons held in the core, so their moment and levels are left out. Its PAW file is pslibrary's, regenerated with an added f projector that was set by agreement with VASP.", "The ground state's values with spin–orbit coupling are our DFT code's without it, plus the changes that VASP finds in r²SCAN, since our DFT code can't add it with our PAW files that hold 4f electrons in the core."], "caution": "The crystal's structure or ground state is in some doubt; see the notes after the results.", "structure": {"cell": {"a": 7.96, "b": 13.792, "c": 7.896, "beta": 109.68}, "sites": [["Na", "2a", 0, 0, 0], ["Na", "4g", 0, 0.3359, 0], ["Nd", "4h", 0, 0.1671, 0.5], ["Ac", "2d", 0, 0.5, 0.5], ["Te", "4i", 0.2376, 0, 0.7467], ["Te", "8j", 0.2455, 0.1723, 0.2539]], "relaxed_in": "r²SCAN+rVV10", "starting_structure": "a calculated one from the Alexandria database"}, "values": {"band_gap_eV": 1.93, "gap_type": "indirect", "valence_top_at": "Γ", "conduction_bottom_at": "zone-boundary point k = (0, 1, 0)", "least_direct_gap_eV": 2.36, "least_direct_gap_at": "zone-boundary point k = (0.5, 0.5, −0.5)", "band_gap_with_spin_orbit_eV": 1.66, "least_direct_gap_with_spin_orbit_eV": 2.25}, "ground_state": {"method": "r²SCAN+rVV10", "program": "our DFT code", "energy_above_hull_meV_per_atom": 4, "band_gap_eV": 1.6, "band_gap_with_spin_orbit_eV": 1.33, "magnetic_order_without_4f_moments": "none"}, "notes_on_the_results": {"notes": ["The gap with spin–orbit coupling is HSE06's, less the 0.27 eV that the coupling takes from the gap in VASP's r²SCAN on this structure. That is only an estimate, and may be too wide, since VASP's band edges weren't searched for. The least direct gap with it is estimated in the same way. The coupling can't be added in our DFT code, since our PAW files with 4f electrons in the core are only scalar-relativistic.", "The remaining notes are on the crystal's structure and ground state.", "The ground state's band edges weren't searched for again with spin–orbit coupling, so its gap with that may be too wide."]}, "run_times": {"this_property": ["Our DFT code, HSE06 single point with band energies (12 atoms, 3×3×3 k-mesh, bands at 7 k-points): 4.0 min on 32 vCPUs (Intel Xeon)."]}}